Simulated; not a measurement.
{"material": "amorphous Hf₀.₅Nb₀.₅O₁.₃₇N₀.₅₉ on GaN", "family": "amorphous insulators on GaN and silicon carbide", "design": {"channel": "GaN", "host": "Nb", "guest": "Hf", "share": 0.5, "nitrogen": 0.3}, "what": "one periodic stack of amorphous Hf₀.₅Nb₀.₅O₁.₃₇N₀.₅₉ and GaN(0001), with two interfaces", "formula": "Ga120Hf18Nb18H18N144O54", "method": "Quenched from the melt with the learned potential PET-MAD, and partly relaxed in r²SCAN with the channel's inner planes held. The barriers use this stack's line-up, HSE06 edges for the channel, and dielectric-dependent PBE0 edges for the vibrating glass. The channel is two mirrored halves, whose backs are capped with hydrogen and face each other across a gap.", "check_against_measurements": {"summary": "Barriers for holes were compared with 18 photoemission values from three groups, mostly of simple oxides on GaN. A change of insulator within one group's values was 0.63 eV off, against 1.03 eV for predicting no change, but among the metal oxides alone it was hardly better than predicting no change. Barriers for electrons failed the same check (1.6 eV off, no better than no change), and oxynitrides, the interface's own dipole and the other properties are unchecked.", "properties": {"barrier for holes": {"bar": "missed, with an error in a change of 0.63 eV, where 0.5 was allowed and predicting no change gives 1.03", "least_change_taken_as_resolved": "0.65 eV"}}, "failed": {"barrier for electrons": "an error in a change of 1.63 eV, against a bar of 0.50 and 1.60 for predicting no change"}}, "known_limit": "Against 12 measured cases on GaN and SiC, ten of this method's conduction edges were within about 0.8 eV, as often high as low. MgO's was about 3 eV too low, and that of an oxide of Al and Ti 1.5 eV too high. So a change in the barrier for electrons between insulators was no better than predicting none.", "caveats": ["By our own rule, a cell is partly crystallised if its cations' strongest Bragg peak is over half a perfect crystal's. Glassy ones have 0.15 to 0.4 of it, and some lie between.", "The hybrid's gaps of these glasses can miss those of real films by about 2 eV either way. Silica's is 9.9 eV against a measured 8.9 (Afanas'ev and Stesmans, 2000), and MgO's barriers on GaN are 2.3 eV for holes and 0.1 for electrons, against a measured 1.2 and 2.8 (Supardan and colleagues, 2019)."], "against_photoemission": "This very pair wasn't compared. In the check's HfO₂ on GaN, the barrier for holes is 0.31 eV above the median of 2 series of measurements (whose values span 1.3 eV). Nitrogen moves the valence edge, and this design may miss by another amount.", "quench_ps": 13.8, "partly_crystallised": false, "strongest_bragg_peak_of_the_cations": 0.365, "barriers_ev": {"electrons": 0.213, "holes": 0.287}, "r2scan_gap_at_one_k_point_ev": 2.272, "largest_force_left_ev_angstrom": 0.448, "structure_from_learned_potential": {"lattice_angstrom": [[9.567, 5.524, 0.0], [-9.567, 5.524, 0.0], [0.0, 0.0, 46.942]], "sites_fractional": [["Ga", 0.0023, 0.5055, 0.599], ["Ga", 0.1642, 0.8366, 0.5989], ["Ga", 0.9978, 0.0037, 0.5984], ["Ga", 0.1676, 0.3387, 0.5989], ["Ga", 0.3313, 0.6678, 0.597], ["Ga", 0.3304, 0.17, 0.5964], ["Ga", 0.5, 0.5039, 0.5975], ["Ga", 0.6698, 0.8377, 0.5966], ["Ga", 0.4999, 0.0004, 0.5935], ["Ga", 0.6667, 0.3356, 0.5972], ["Ga", 0.8329, 0.6698, 0.6014], ["Ga", 0.8344, 0.1698, 0.5975], ["N", 0.1673, 0.6722, 0.5843], ["N", 0.3302, 0.0013, 0.5836], ["N", 0.1647, 0.1708, 0.5841], ["N", 0.3331, 0.503, 0.5839], ["N", 0.4985, 0.8322, 0.5832], ["N", 0.5, 0.3371, 0.584], ["N", 0.6687, 0.6685, 0.5849], ["N", 0.835, 0.0044, 0.5828], ["N", 0.6675, 0.1699, 0.5833], ["N", 0.8335, 0.5038, 0.5859], ["N", 0.9976, 0.8351, 0.585], ["N", 0.002, 0.3391, 0.5842], ["Ga", 0.1665, 0.6675, 0.5427], ["Ga", 0.3315, 0.9995, 0.542], ["Ga", 0.1656, 0.1671, 0.5425], ["Ga", 0.333, 0.4999, 0.5424], ["Ga", 0.4997, 0.8322, 0.5417], ["Ga", 0.5001, 0.334, 0.5423], ["Ga", 0.6679, 0.6669, 0.543], ["Ga", 0.8342, 0.001, 0.5421], ["Ga", 0.6679, 0.1678, 0.5419], ["Ga", 0.8339, 0.5013, 0.5433], ["Ga", 0.9993, 0.8333, 0.5432], ["Ga", 0.0008, 0.3344, 0.5428], ["N", 0.0, 0.5, 0.5287], ["N", 0.1667, 0.8333, 0.5287], ["N", 0.0, 0.0, 0.5287], ["N", 0.1667, 0.3333, 0.5287], ["N", 0.3333, 0.6667, 0.5287], ["N", 0.3333, 0.1667, 0.5287], ["N", 0.5, 0.5, 0.5287], ["N", 0.6667, 0.8333, 0.5287], ["N", 0.5, 0.0, 0.5287], ["N", 0.6667, 0.3333, 0.5287], ["N", 0.8333, 0.6667, 0.5287], ["N", 0.8333, 0.1667, 0.5287], ["Ga", 0.0, 0.5, 0.4871], ["Ga", 0.1667, 0.8333, 0.4871], ["Ga", 0.0, 0.0, 0.4871], ["Ga", 0.1667, 0.3333, 0.4871], ["Ga", 0.3333, 0.6667, 0.4871], ["Ga", 0.3333, 0.1667, 0.4871], ["Ga", 0.5, 0.5, 0.4871], ["Ga", 0.6667, 0.8333, 0.4871], ["Ga", 0.5, 0.0, 0.4871], ["Ga", 0.6667, 0.3333, 0.4871], ["Ga", 0.8333, 0.6667, 0.4871], ["Ga", 0.8333, 0.1667, 0.4871], ["N", 0.1667, 0.6667, 0.4734], ["N", 0.3333, 1.0, 0.4734], ["N", 0.1667, 0.1667, 0.4734], ["N", 0.3333, 0.5, 0.4734], ["N", 0.5, 0.8333, 0.4734], ["N", 0.5, 0.3333, 0.4734], ["N", 0.6667, 0.6667, 0.4734], ["N", 0.8333, 1.0, 0.4734], ["N", 0.6667, 0.1667, 0.4734], ["N", 0.8333, 0.5, 0.4734], ["N", 0.0, 0.8333, 0.4734], ["N", 1.0, 0.3333, 0.4734], ["Ga", 0.1667, 0.6667, 0.4317], ["Ga", 0.3333, 1.0, 0.4317], ["Ga", 0.1667, 0.1667, 0.4317], ["Ga", 0.3333, 0.5, 0.4317], ["Ga", 0.5, 0.8333, 0.4317], ["Ga", 0.5, 0.3333, 0.4317], ["Ga", 0.6667, 0.6667, 0.4317], ["Ga", 0.8333, 1.0, 0.4317], ["Ga", 0.6667, 0.1667, 0.4317], ["Ga", 0.8333, 0.5, 0.4317], ["Ga", 0.0, 0.8333, 0.4317], ["Ga", 1.0, 0.3333, 0.4317], ["N", 0.0, 0.5, 0.4181], ["N", 0.1667, 0.8333, 0.4181], ["N", 0.0, 0.0, 0.4181], ["N", 0.1667, 0.3333, 0.4181], ["N", 0.3333, 0.6667, 0.4181], ["N", 0.3333, 0.1667, 0.4181], ["N", 0.5, 0.5, 0.4181], ["N", 0.6667, 0.8333, 0.4181], ["N", 0.5, 0.0, 0.4181], ["N", 0.6667, 0.3333, 0.4181], ["N", 0.8333, 0.6667, 0.4181], ["N", 0.8333, 0.1667, 0.4181], ["Ga", 0.0, 0.5, 0.3764], ["Ga", 0.1667, 0.8333, 0.3764], ["Ga", 0.0, 0.0, 0.3764], ["Ga", 0.1667, 0.3333, 0.3764], ["Ga", 0.3333, 0.6667, 0.3764], ["Ga", 0.3333, 0.1667, 0.3764], ["Ga", 0.5, 0.5, 0.3764], ["Ga", 0.6667, 0.8333, 0.3764], ["Ga", 0.5, 0.0, 0.3764], ["Ga", 0.6667, 0.3333, 0.3764], ["Ga", 0.8333, 0.6667, 0.3764], ["Ga", 0.8333, 0.1667, 0.3764], ["N", 0.1667, 0.6667, 0.3628], ["N", 0.3333, 1.0, 0.3628], ["N", 0.1667, 0.1667, 0.3628], ["N", 0.3333, 0.5, 0.3628], ["N", 0.5, 0.8333, 0.3628], ["N", 0.5, 0.3333, 0.3628], ["N", 0.6667, 0.6667, 0.3628], ["N", 0.8333, 1.0, 0.3628], ["N", 0.6667, 0.1667, 0.3628], ["N", 0.8333, 0.5, 0.3628], ["N", 0.0, 0.8333, 0.3628], ["N", 1.0, 0.3333, 0.3628], ["H", 0.3333, 1.0, 0.341], ["H", 0.1667, 0.1667, 0.341], ["H", 0.3333, 0.5, 0.341], ["H", 0.5, 0.8333, 0.341], ["H", 0.6667, 0.6667, 0.341], ["H", 0.6667, 0.1667, 0.341], ["H", 0.8333, 0.5, 0.341], ["H", 0.0, 0.8333, 0.341], ["H", 1.0, 0.3333, 0.341], ["Ga", 0.9997, 0.5003, 0.9998], ["Ga", 0.1686, 0.8353, 0.9999], ["Ga", 0.0009, 0.001, 0.9999], ["Ga", 0.1657, 0.3323, 0.0005], ["Ga", 0.3304, 0.6631, 0.0021], ["Ga", 0.3363, 0.1724, 0.9989], ["Ga", 0.5033, 0.5018, 0.0005], ["Ga", 0.6673, 0.8348, 0.0031], ["Ga", 0.5036, 0.0017, 0.9994], ["Ga", 0.6686, 0.3389, 0.9992], ["Ga", 0.8387, 0.6671, 0.002], ["Ga", 0.8363, 0.1705, 0.998], ["N", 0.166, 0.6678, 0.0136], ["N", 0.337, 0.0032, 0.0121], ["N", 0.1669, 0.1663, 0.0134], ["N", 0.3341, 0.4983, 0.0137], ["N", 0.4981, 0.8338, 0.0141], ["N", 0.5024, 0.3361, 0.0143], ["N", 0.6704, 0.6691, 0.0146], ["N", 0.8348, 0.0038, 0.013], ["N", 0.6685, 0.1684, 0.0125], ["N", 0.8353, 0.5001, 0.0147], ["N", 0.0041, 0.837, 0.0138], ["N", 0.9996, 0.3337, 0.0141], ["Ga", 0.1658, 0.6666, 0.0554], ["Ga", 0.3342, 0.001, 0.0546], ["Ga", 0.1672, 0.1667, 0.055], ["Ga", 0.3335, 0.4991, 0.0555], ["Ga", 0.4995, 0.8339, 0.0557], ["Ga", 0.5007, 0.3336, 0.0553], ["Ga", 0.667, 0.6663, 0.0559], ["Ga", 0.8345, 0.0018, 0.0552], ["Ga", 0.6674, 0.1671, 0.0546], ["Ga", 0.8334, 0.4992, 0.0557], ["Ga", 0.0008, 0.8341, 0.0555], ["Ga", 0.9994, 0.3331, 0.0552], ["N", 0.0, 0.5, 0.069], ["N", 0.1667, 0.8333, 0.069], ["N", 0.0, 0.0, 0.069], ["N", 0.1667, 0.3333, 0.069], ["N", 0.3333, 0.6667, 0.069], ["N", 0.3333, 0.1667, 0.069], ["N", 0.5, 0.5, 0.069], ["N", 0.6667, 0.8333, 0.069], ["N", 0.5, 0.0, 0.069], ["N", 0.6667, 0.3333, 0.069], ["N", 0.8333, 0.6667, 0.069], ["N", 0.8333, 0.1667, 0.069], ["Ga", 0.0, 0.5, 0.1107], ["Ga", 0.1667, 0.8333, 0.1107], ["Ga", 0.0, 0.0, 0.1107], ["Ga", 0.1667, 0.3333, 0.1107], ["Ga", 0.3333, 0.6667, 0.1107], ["Ga", 0.3333, 0.1667, 0.1107], ["Ga", 0.5, 0.5, 0.1107], ["Ga", 0.6667, 0.8333, 0.1107], ["Ga", 0.5, 0.0, 0.1107], ["Ga", 0.6667, 0.3333, 0.1107], ["Ga", 0.8333, 0.6667, 0.1107], ["Ga", 0.8333, 0.1667, 0.1107], ["N", 0.1667, 0.6667, 0.1243], ["N", 0.3333, 1.0, 0.1243], ["N", 0.1667, 0.1667, 0.1243], ["N", 0.3333, 0.5, 0.1243], ["N", 0.5, 0.8333, 0.1243], ["N", 0.5, 0.3333, 0.1243], ["N", 0.6667, 0.6667, 0.1243], ["N", 0.8333, 1.0, 0.1243], ["N", 0.6667, 0.1667, 0.1243], ["N", 0.8333, 0.5, 0.1243], ["N", 0.0, 0.8333, 0.1243], ["N", 1.0, 0.3333, 0.1243], ["Ga", 0.1667, 0.6667, 0.166], ["Ga", 0.3333, 1.0, 0.166], ["Ga", 0.1667, 0.1667, 0.166], ["Ga", 0.3333, 0.5, 0.166], ["Ga", 0.5, 0.8333, 0.166], ["Ga", 0.5, 0.3333, 0.166], ["Ga", 0.6667, 0.6667, 0.166], ["Ga", 0.8333, 1.0, 0.166], ["Ga", 0.6667, 0.1667, 0.166], ["Ga", 0.8333, 0.5, 0.166], ["Ga", 0.0, 0.8333, 0.166], ["Ga", 1.0, 0.3333, 0.166], ["N", 0.0, 0.5, 0.1796], ["N", 0.1667, 0.8333, 0.1796], ["N", 0.0, 0.0, 0.1796], ["N", 0.1667, 0.3333, 0.1796], ["N", 0.3333, 0.6667, 0.1796], ["N", 0.3333, 0.1667, 0.1796], ["N", 0.5, 0.5, 0.1796], ["N", 0.6667, 0.8333, 0.1796], ["N", 0.5, 0.0, 0.1796], ["N", 0.6667, 0.3333, 0.1796], ["N", 0.8333, 0.6667, 0.1796], ["N", 0.8333, 0.1667, 0.1796], ["Ga", 0.0, 0.5, 0.2213], ["Ga", 0.1667, 0.8333, 0.2213], ["Ga", 0.0, 0.0, 0.2213], ["Ga", 0.1667, 0.3333, 0.2213], ["Ga", 0.3333, 0.6667, 0.2213], ["Ga", 0.3333, 0.1667, 0.2213], ["Ga", 0.5, 0.5, 0.2213], ["Ga", 0.6667, 0.8333, 0.2213], ["Ga", 0.5, 0.0, 0.2213], ["Ga", 0.6667, 0.3333, 0.2213], ["Ga", 0.8333, 0.6667, 0.2213], ["Ga", 0.8333, 0.1667, 0.2213], ["N", 0.1667, 0.6667, 0.2349], ["N", 0.3333, 1.0, 0.2349], ["N", 0.1667, 0.1667, 0.2349], ["N", 0.3333, 0.5, 0.2349], ["N", 0.5, 0.8333, 0.2349], ["N", 0.5, 0.3333, 0.2349], ["N", 0.6667, 0.6667, 0.2349], ["N", 0.8333, 1.0, 0.2349], ["N", 0.6667, 0.1667, 0.2349], ["N", 0.8333, 0.5, 0.2349], ["N", 0.0, 0.8333, 0.2349], ["N", 1.0, 0.3333, 0.2349], ["H", 0.3333, 1.0, 0.2567], ["H", 0.1667, 0.1667, 0.2567], ["H", 0.3333, 0.5, 0.2567], ["H", 0.5, 0.8333, 0.2567], ["H", 0.6667, 0.6667, 0.2567], ["H", 0.6667, 0.1667, 0.2567], ["H", 0.8333, 0.5, 0.2567], ["H", 0.0, 0.8333, 0.2567], ["H", 1.0, 0.3333, 0.2567], ["O", 0.5101, 0.9617, 0.8516], ["Nb", 0.6347, 0.5593, 0.772], ["Hf", 0.994, 0.3437, 0.6613], ["O", 0.8102, 0.7329, 0.8511], ["Nb", 0.2001, 0.4265, 0.7225], ["O", 0.0025, 0.1795, 0.6844], ["N", 0.809, 0.8287, 0.911], ["O", 0.8619, 0.3549, 0.6888], ["O", 0.4976, 0.6858, 0.6854], ["O", 0.5303, 0.5207, 0.9612], ["O", 0.3001, 0.6929, 0.8489], ["O", 0.7994, 0.001, 0.7415], ["O", 0.4457, 0.1388, 0.6902], ["N", 0.6862, 0.5424, 0.9148], ["N", 0.0006, 0.007, 0.6393], ["N", 0.1809, 0.5158, 0.6867], ["Nb", 0.4829, 0.8003, 0.9422], ["N", 0.3391, 0.8486, 0.6835], ["Nb", 0.1702, 0.8187, 0.9215], ["O", 0.1074, 0.5134, 0.7443], ["Nb", 0.5467, 0.23, 0.7777], ["O", 0.3322, 0.6725, 0.6382], ["O", 0.3646, 0.7291, 0.7966], ["Nb", 0.8552, 0.5204, 0.933], ["Hf", 0.5021, 0.8444, 0.66], ["O", 0.6274, 0.4368, 0.6954], ["N", 0.0151, 0.656, 0.9114], ["Hf", 0.9938, 0.0446, 0.7211], ["Hf", 0.4617, 0.3087, 0.7152], ["O", 0.8386, 0.1834, 0.9575], ["N", 0.6598, 0.9782, 0.6868], ["Hf", 0.9222, 0.4861, 0.7654], ["O", 0.0592, 0.9174, 0.8123], ["O", 0.353, 0.5637, 0.7416], ["Nb", 0.4112, 0.3391, 0.8399], ["O", 0.3199, 0.9765, 0.7931], ["Hf", 0.7835, 0.0962, 0.777], ["O", 0.0294, 0.1689, 0.9068], ["Nb", 0.977, 0.9869, 0.9213], ["O", 0.8436, 0.8799, 0.6935], ["Hf", 0.646, 0.824, 0.7156], ["N", 0.9904, 0.4901, 0.9593], ["O", 0.5189, 0.1989, 0.9135], ["O", 0.3381, 0.6631, 0.962], ["Hf", 0.2862, 0.6971, 0.7567], ["N", 0.8433, 0.6597, 0.9613], ["Nb", 0.4016, 0.6084, 0.8264], ["O", 0.9786, 0.9977, 0.8554], ["Nb", 0.8732, 0.8616, 0.8208], ["O", 0.0233, 0.6931, 0.6861], ["O", 0.483, 0.396, 0.7531], ["Nb", 0.4061, 0.9566, 0.718], ["O", 0.6408, 0.311, 0.6372], ["O", 0.6449, 0.8146, 0.9632], ["O", 0.1767, 0.8409, 0.9602], ["O", 0.0759, 0.6729, 0.7815], ["Hf", 0.3538, 0.8793, 0.8248], ["O", 0.3637, 0.3821, 0.9083], ["N", 0.7098, 0.4244, 0.7781], ["O", 0.1299, 0.4415, 0.9058], ["Nb", 0.1432, 0.9977, 0.8624], ["Hf", 0.6628, 0.6584, 0.8801], ["N", 0.3316, 0.1642, 0.6374], ["Hf", 0.8294, 0.5077, 0.6909], ["O", 0.4895, 0.9995, 0.6338], ["N", 0.6766, 0.8721, 0.6356], ["N", 0.1865, 0.354, 0.6402], ["O", 0.8977, 0.2965, 0.7746], ["Hf", 0.9916, 0.8412, 0.6624], ["N", 0.2927, 0.4268, 0.8442], ["Nb", 0.3518, 0.4987, 0.6632], ["O", 0.8431, 0.6809, 0.6414], ["Hf", 0.1337, 0.8765, 0.7743], ["O", 0.834, 0.3421, 0.9156], ["N", 0.2803, 0.1882, 0.8629], ["N", 0.6684, 0.3463, 0.9591], ["O", 0.3539, 0.8321, 0.9121], ["Nb", 0.1639, 0.671, 0.6648], ["Hf", 0.4843, 0.3388, 0.9343], ["O", 0.4352, 0.2545, 0.807], ["O", 0.569, 0.4628, 0.8589], ["O", 0.1238, 0.0222, 0.6916], ["Hf", 0.2018, 0.3309, 0.8868], ["O", 0.3487, 0.2077, 0.9612], ["Hf", 0.6597, 0.1907, 0.937], ["O", 0.8163, 0.9888, 0.8068], ["O", 0.1071, 0.2452, 0.7374], ["O", 0.0457, 0.9572, 0.751], ["N", 0.8484, 0.1788, 0.6374], ["O", 0.8679, 0.5423, 0.731], ["Nb", 0.705, 0.6807, 0.9431], ["O", 0.1462, 0.8248, 0.6392], ["O", 0.6606, 0.6788, 0.7417], ["N", 0.1261, 0.957, 0.904], ["Nb", 0.4837, 0.1539, 0.6512], ["O", 0.6169, 0.1087, 0.7883], ["N", 0.4766, 0.1542, 0.7417], ["Nb", 0.8104, 0.0144, 0.6591], ["O", 0.5043, 0.5518, 0.8002], ["O", 0.988, 0.9917, 0.9603], ["Hf", 0.4523, 0.8004, 0.877], ["O", 0.4859, 0.85, 0.7368], ["O", 0.795, 0.7197, 0.7927], ["Hf", 0.1689, 0.1709, 0.661], ["O", 0.5328, 0.9915, 0.958], ["N", 0.0349, 0.5279, 0.6393], ["O", 0.219, 0.8848, 0.8515], ["N", 0.248, 0.8505, 0.7396], ["O", 0.1344, 0.3322, 0.962], ["N", 0.5388, 0.7363, 0.91], ["Nb", 0.0125, 0.3547, 0.9387], ["N", 0.3201, 0.3599, 0.6931], ["O", 0.4815, 0.5109, 0.6369], ["N", 0.546, 0.7113, 0.8511]]}, "structure_after_r2scan": {"lattice_angstrom": [[9.567, 5.524, 0.0], [-9.567, 5.524, 0.0], [0.0, 0.0, 46.942]], "sites_fractional": [["Ga", 0.0009, 0.5007, 0.5994], ["Ga", 0.1627, 0.8312, 0.5993], ["Ga", 0.9972, 0.9974, 0.5982], ["Ga", 0.1685, 0.3332, 0.5985], ["Ga", 0.3299, 0.6631, 0.5965], ["Ga", 0.334, 0.1683, 0.5967], ["Ga", 0.4996, 0.5007, 0.5976], ["Ga", 0.669, 0.8342, 0.5962], ["Ga", 0.4998, 0.0013, 0.5957], ["Ga", 0.6699, 0.3346, 0.597], ["Ga", 0.8312, 0.6628, 0.6015], ["Ga", 0.8344, 0.1648, 0.5969], ["N", 0.1659, 0.6677, 0.5844], ["N", 0.3298, 0.9978, 0.5844], ["N", 0.1659, 0.1653, 0.5841], ["N", 0.3333, 0.4995, 0.5835], ["N", 0.4975, 0.8323, 0.5839], ["N", 0.5024, 0.3352, 0.5839], ["N", 0.6686, 0.665, 0.5849], ["N", 0.8352, 0.9997, 0.5825], ["N", 0.6672, 0.1669, 0.5835], ["N", 0.8349, 0.5016, 0.585], ["N", 0.996, 0.8286, 0.5851], ["N", 0.0026, 0.3355, 0.5842], ["Ga", 0.1661, 0.6669, 0.5428], ["Ga", 0.3319, 0.9991, 0.5425], ["Ga", 0.1659, 0.1666, 0.5426], ["Ga", 0.333, 0.4995, 0.5422], ["Ga", 0.4996, 0.8331, 0.5422], ["Ga", 0.5005, 0.3339, 0.5424], ["Ga", 0.6679, 0.6663, 0.543], ["Ga", 0.8343, 0.0005, 0.5419], ["Ga", 0.6674, 0.1671, 0.5421], ["Ga", 0.8343, 0.5013, 0.5431], ["Ga", 0.9989, 0.8323, 0.5433], ["Ga", 0.0009, 0.3343, 0.5428], ["N", 0.0, 0.5, 0.5287], ["N", 0.1667, 0.8333, 0.5287], ["N", 0.0, 0.0, 0.5287], ["N", 0.1667, 0.3333, 0.5287], ["N", 0.3333, 0.6667, 0.5287], ["N", 0.3333, 0.1667, 0.5287], ["N", 0.5, 0.5, 0.5287], ["N", 0.6667, 0.8333, 0.5287], ["N", 0.5, 0.0, 0.5287], ["N", 0.6667, 0.3333, 0.5287], ["N", 0.8333, 0.6667, 0.5287], ["N", 0.8333, 0.1667, 0.5287], ["Ga", 0.0, 0.5, 0.4871], ["Ga", 0.1667, 0.8333, 0.4871], ["Ga", 0.0, 0.0, 0.4871], ["Ga", 0.1667, 0.3333, 0.4871], ["Ga", 0.3333, 0.6667, 0.4871], ["Ga", 0.3333, 0.1667, 0.4871], ["Ga", 0.5, 0.5, 0.4871], ["Ga", 0.6667, 0.8333, 0.4871], ["Ga", 0.5, 0.0, 0.4871], ["Ga", 0.6667, 0.3333, 0.4871], ["Ga", 0.8333, 0.6667, 0.4871], ["Ga", 0.8333, 0.1667, 0.4871], ["N", 0.1667, 0.6667, 0.4734], ["N", 0.3333, 1.0, 0.4734], ["N", 0.1667, 0.1667, 0.4734], ["N", 0.3333, 0.5, 0.4734], ["N", 0.5, 0.8333, 0.4734], ["N", 0.5, 0.3333, 0.4734], ["N", 0.6667, 0.6667, 0.4734], ["N", 0.8333, 1.0, 0.4734], ["N", 0.6667, 0.1667, 0.4734], ["N", 0.8333, 0.5, 0.4734], ["N", 0.0, 0.8333, 0.4734], ["N", 1.0, 0.3333, 0.4734], ["Ga", 0.1667, 0.6667, 0.4317], ["Ga", 0.3333, 1.0, 0.4317], ["Ga", 0.1667, 0.1667, 0.4317], ["Ga", 0.3333, 0.5, 0.4317], ["Ga", 0.5, 0.8333, 0.4317], ["Ga", 0.5, 0.3333, 0.4317], ["Ga", 0.6667, 0.6667, 0.4317], ["Ga", 0.8333, 1.0, 0.4317], ["Ga", 0.6667, 0.1667, 0.4317], ["Ga", 0.8333, 0.5, 0.4317], ["Ga", 0.0, 0.8333, 0.4317], ["Ga", 1.0, 0.3333, 0.4317], ["N", 0.0, 0.5, 0.4181], ["N", 0.1667, 0.8333, 0.4181], ["N", 0.0, 0.0, 0.4181], ["N", 0.1667, 0.3333, 0.4181], ["N", 0.3333, 0.6667, 0.4181], ["N", 0.3333, 0.1667, 0.4181], ["N", 0.5, 0.5, 0.4181], ["N", 0.6667, 0.8333, 0.4181], ["N", 0.5, 0.0, 0.4181], ["N", 0.6667, 0.3333, 0.4181], ["N", 0.8333, 0.6667, 0.4181], ["N", 0.8333, 0.1667, 0.4181], ["Ga", 0.0, 0.5, 0.3764], ["Ga", 0.1667, 0.8333, 0.3764], ["Ga", 0.0, 0.0, 0.3764], ["Ga", 0.1667, 0.3333, 0.3764], ["Ga", 0.3333, 0.6667, 0.3764], ["Ga", 0.3333, 0.1667, 0.3764], ["Ga", 0.5, 0.5, 0.3764], ["Ga", 0.6667, 0.8333, 0.3764], ["Ga", 0.5, 0.0, 0.3764], ["Ga", 0.6667, 0.3333, 0.3764], ["Ga", 0.8333, 0.6667, 0.3764], ["Ga", 0.8333, 0.1667, 0.3764], ["N", 0.1667, 0.6667, 0.3628], ["N", 0.3333, 1.0, 0.3628], ["N", 0.1667, 0.1667, 0.3628], ["N", 0.3333, 0.5, 0.3628], ["N", 0.5, 0.8333, 0.3628], ["N", 0.5, 0.3333, 0.3628], ["N", 0.6667, 0.6667, 0.3628], ["N", 0.8333, 1.0, 0.3628], ["N", 0.6667, 0.1667, 0.3628], ["N", 0.8333, 0.5, 0.3628], ["N", 0.0, 0.8333, 0.3628], ["N", 1.0, 0.3333, 0.3628], ["H", 0.3333, 1.0, 0.341], ["H", 0.1667, 0.1667, 0.341], ["H", 0.3333, 0.5, 0.341], ["H", 0.5, 0.8333, 0.341], ["H", 0.6667, 0.6667, 0.341], ["H", 0.6667, 0.1667, 0.341], ["H", 0.8333, 0.5, 0.341], ["H", 0.0, 0.8333, 0.341], ["H", 1.0, 0.3333, 0.341], ["Ga", 0.9985, 0.4997, 0.9997], ["Ga", 0.1682, 0.8345, 0.9998], ["Ga", 0.0005, 0.0004, 1.0], ["Ga", 0.165, 0.3312, 0.0004], ["Ga", 0.3303, 0.6627, 0.0012], ["Ga", 0.3354, 0.1717, 0.9988], ["Ga", 0.5029, 0.501, 0.0004], ["Ga", 0.6661, 0.8338, 0.0023], ["Ga", 0.5031, 0.0008, 0.9991], ["Ga", 0.6677, 0.338, 0.9992], ["Ga", 0.8382, 0.6662, 0.0014], ["Ga", 0.8356, 0.1696, 0.9982], ["N", 0.1663, 0.6672, 0.0135], ["N", 0.3368, 0.0026, 0.0121], ["N", 0.1662, 0.1657, 0.0135], ["N", 0.3336, 0.4981, 0.0134], ["N", 0.4976, 0.8329, 0.0139], ["N", 0.5015, 0.3355, 0.0143], ["N", 0.6703, 0.669, 0.0143], ["N", 0.8337, 0.0025, 0.013], ["N", 0.6679, 0.1674, 0.0126], ["N", 0.8345, 0.4997, 0.0147], ["N", 0.0036, 0.8359, 0.0138], ["N", 0.9991, 0.3333, 0.014], ["Ga", 0.1659, 0.6664, 0.0552], ["Ga", 0.3342, 0.0009, 0.0545], ["Ga", 0.167, 0.1667, 0.055], ["Ga", 0.3333, 0.4992, 0.0552], ["Ga", 0.4994, 0.8338, 0.0555], ["Ga", 0.5004, 0.3335, 0.0552], ["Ga", 0.6671, 0.6664, 0.0556], ["Ga", 0.834, 0.0015, 0.055], ["Ga", 0.6672, 0.1671, 0.0545], ["Ga", 0.8332, 0.4993, 0.0556], ["Ga", 0.0006, 0.8338, 0.0553], ["Ga", 0.9994, 0.3331, 0.0551], ["N", 0.0, 0.5, 0.069], ["N", 0.1667, 0.8333, 0.069], ["N", 0.0, 0.0, 0.069], ["N", 0.1667, 0.3333, 0.069], ["N", 0.3333, 0.6667, 0.069], ["N", 0.3333, 0.1667, 0.069], ["N", 0.5, 0.5, 0.069], ["N", 0.6667, 0.8333, 0.069], ["N", 0.5, 0.0, 0.069], ["N", 0.6667, 0.3333, 0.069], ["N", 0.8333, 0.6667, 0.069], ["N", 0.8333, 0.1667, 0.069], ["Ga", 0.0, 0.5, 0.1107], ["Ga", 0.1667, 0.8333, 0.1107], ["Ga", 0.0, 0.0, 0.1107], ["Ga", 0.1667, 0.3333, 0.1107], ["Ga", 0.3333, 0.6667, 0.1107], ["Ga", 0.3333, 0.1667, 0.1107], ["Ga", 0.5, 0.5, 0.1107], ["Ga", 0.6667, 0.8333, 0.1107], ["Ga", 0.5, 0.0, 0.1107], ["Ga", 0.6667, 0.3333, 0.1107], ["Ga", 0.8333, 0.6667, 0.1107], ["Ga", 0.8333, 0.1667, 0.1107], ["N", 0.1667, 0.6667, 0.1243], ["N", 0.3333, 1.0, 0.1243], ["N", 0.1667, 0.1667, 0.1243], ["N", 0.3333, 0.5, 0.1243], ["N", 0.5, 0.8333, 0.1243], ["N", 0.5, 0.3333, 0.1243], ["N", 0.6667, 0.6667, 0.1243], ["N", 0.8333, 1.0, 0.1243], ["N", 0.6667, 0.1667, 0.1243], ["N", 0.8333, 0.5, 0.1243], ["N", 0.0, 0.8333, 0.1243], ["N", 1.0, 0.3333, 0.1243], ["Ga", 0.1667, 0.6667, 0.166], ["Ga", 0.3333, 1.0, 0.166], ["Ga", 0.1667, 0.1667, 0.166], ["Ga", 0.3333, 0.5, 0.166], ["Ga", 0.5, 0.8333, 0.166], ["Ga", 0.5, 0.3333, 0.166], ["Ga", 0.6667, 0.6667, 0.166], ["Ga", 0.8333, 1.0, 0.166], ["Ga", 0.6667, 0.1667, 0.166], ["Ga", 0.8333, 0.5, 0.166], ["Ga", 0.0, 0.8333, 0.166], ["Ga", 1.0, 0.3333, 0.166], ["N", 0.0, 0.5, 0.1796], ["N", 0.1667, 0.8333, 0.1796], ["N", 0.0, 0.0, 0.1796], ["N", 0.1667, 0.3333, 0.1796], ["N", 0.3333, 0.6667, 0.1796], ["N", 0.3333, 0.1667, 0.1796], ["N", 0.5, 0.5, 0.1796], ["N", 0.6667, 0.8333, 0.1796], ["N", 0.5, 0.0, 0.1796], ["N", 0.6667, 0.3333, 0.1796], ["N", 0.8333, 0.6667, 0.1796], ["N", 0.8333, 0.1667, 0.1796], ["Ga", 0.0, 0.5, 0.2213], ["Ga", 0.1667, 0.8333, 0.2213], ["Ga", 0.0, 0.0, 0.2213], ["Ga", 0.1667, 0.3333, 0.2213], ["Ga", 0.3333, 0.6667, 0.2213], ["Ga", 0.3333, 0.1667, 0.2213], ["Ga", 0.5, 0.5, 0.2213], ["Ga", 0.6667, 0.8333, 0.2213], ["Ga", 0.5, 0.0, 0.2213], ["Ga", 0.6667, 0.3333, 0.2213], ["Ga", 0.8333, 0.6667, 0.2213], ["Ga", 0.8333, 0.1667, 0.2213], ["N", 0.1667, 0.6667, 0.2349], ["N", 0.3333, 1.0, 0.2349], ["N", 0.1667, 0.1667, 0.2349], ["N", 0.3333, 0.5, 0.2349], ["N", 0.5, 0.8333, 0.2349], ["N", 0.5, 0.3333, 0.2349], ["N", 0.6667, 0.6667, 0.2349], ["N", 0.8333, 1.0, 0.2349], ["N", 0.6667, 0.1667, 0.2349], ["N", 0.8333, 0.5, 0.2349], ["N", 0.0, 0.8333, 0.2349], ["N", 1.0, 0.3333, 0.2349], ["H", 0.3333, 1.0, 0.2567], ["H", 0.1667, 0.1667, 0.2567], ["H", 0.3333, 0.5, 0.2567], ["H", 0.5, 0.8333, 0.2567], ["H", 0.6667, 0.6667, 0.2567], ["H", 0.6667, 0.1667, 0.2567], ["H", 0.8333, 0.5, 0.2567], ["H", 0.0, 0.8333, 0.2567], ["H", 1.0, 0.3333, 0.2567], ["O", 0.5162, 0.973, 0.85], ["Nb", 0.6038, 0.5369, 0.7717], ["Hf", 0.9938, 0.3286, 0.6594], ["O", 0.8006, 0.742, 0.8522], ["Nb", 0.1932, 0.4013, 0.7215], ["O", 0.9998, 0.1657, 0.6839], ["N", 0.809, 0.8275, 0.9114], ["O", 0.8506, 0.3295, 0.6843], ["O", 0.4893, 0.6727, 0.6837], ["O", 0.5302, 0.5183, 0.9614], ["O", 0.2981, 0.7125, 0.8463], ["O", 0.7819, 0.9749, 0.7404], ["O", 0.401, 0.0975, 0.6898], ["N", 0.6852, 0.5418, 0.9145], ["N", 0.999, 0.9902, 0.6389], ["N", 0.1794, 0.5004, 0.6849], ["Nb", 0.4818, 0.8008, 0.9409], ["N", 0.3303, 0.824, 0.6821], ["Nb", 0.1712, 0.8186, 0.9216], ["O", 0.0855, 0.4843, 0.7388], ["Nb", 0.5431, 0.2238, 0.7761], ["O", 0.3257, 0.6607, 0.637], ["O", 0.3439, 0.7213, 0.7939], ["Nb", 0.8552, 0.5217, 0.9314], ["Hf", 0.4955, 0.8351, 0.658], ["O", 0.593, 0.3557, 0.685], ["N", 0.0141, 0.655, 0.9107], ["Hf", 0.977, 0.0293, 0.7199], ["Hf", 0.4486, 0.2742, 0.7144], ["O", 0.8368, 0.1833, 0.9579], ["N", 0.652, 0.9625, 0.6858], ["Hf", 0.8926, 0.4648, 0.7532], ["O", 0.0007, 0.8373, 0.8045], ["O", 0.3338, 0.5368, 0.7433], ["Nb", 0.4088, 0.35, 0.8365], ["O", 0.2954, 0.97, 0.7896], ["Hf", 0.7514, 0.071, 0.7743], ["O", 0.0307, 0.1564, 0.9031], ["Nb", 0.978, 0.9846, 0.9216], ["O", 0.832, 0.86, 0.6922], ["Hf", 0.6325, 0.8015, 0.7142], ["N", 0.9905, 0.493, 0.9595], ["O", 0.5197, 0.1995, 0.9135], ["O", 0.3395, 0.6621, 0.9613], ["Hf", 0.2567, 0.6693, 0.7545], ["N", 0.8433, 0.658, 0.961], ["Nb", 0.3809, 0.6048, 0.826], ["O", 0.0017, 0.9963, 0.8468], ["Nb", 0.8544, 0.8488, 0.8186], ["O", 0.0127, 0.67, 0.6851], ["O", 0.4595, 0.3516, 0.7534], ["Nb", 0.4015, 0.9373, 0.7169], ["O", 0.6692, 0.3276, 0.637], ["O", 0.6416, 0.8109, 0.9626], ["O", 0.1755, 0.8375, 0.9603], ["O", 0.0531, 0.6448, 0.7717], ["Hf", 0.3712, 0.8992, 0.8195], ["O", 0.3657, 0.3879, 0.9091], ["N", 0.699, 0.4246, 0.7751], ["O", 0.1224, 0.435, 0.9063], ["Nb", 0.1579, 0.0105, 0.8631], ["Hf", 0.6506, 0.6589, 0.8796], ["N", 0.3481, 0.1743, 0.6377], ["Hf", 0.8098, 0.4745, 0.6759], ["O", 0.4992, 0.0152, 0.6364], ["N", 0.671, 0.8559, 0.6354], ["N", 0.1847, 0.3371, 0.6394], ["O", 0.8431, 0.267, 0.7651], ["Hf", 0.9852, 0.825, 0.6634], ["N", 0.28, 0.4338, 0.8459], ["Nb", 0.3461, 0.485, 0.6631], ["O", 0.8341, 0.6535, 0.6425], ["Hf", 0.1173, 0.8544, 0.77], ["O", 0.834, 0.3428, 0.9158], ["N", 0.2826, 0.2046, 0.8619], ["N", 0.6649, 0.3429, 0.9593], ["O", 0.3512, 0.8336, 0.9108], ["Nb", 0.1586, 0.6578, 0.6658], ["Hf", 0.4819, 0.3365, 0.9345], ["O", 0.4418, 0.2458, 0.8076], ["O", 0.5606, 0.4647, 0.8577], ["O", 0.1104, 0.0027, 0.6909], ["Hf", 0.2045, 0.3327, 0.8868], ["O", 0.3455, 0.2045, 0.9611], ["Hf", 0.6596, 0.1906, 0.937], ["O", 0.8168, 0.9926, 0.8041], ["O", 0.0936, 0.2248, 0.7379], ["O", 0.0358, 0.9431, 0.748], ["N", 0.849, 0.1597, 0.6363], ["O", 0.8226, 0.5025, 0.7189], ["Nb", 0.7049, 0.6781, 0.9429], ["O", 0.1391, 0.8135, 0.6391], ["O", 0.6339, 0.6442, 0.7392], ["N", 0.1283, 0.9553, 0.9043], ["Nb", 0.4996, 0.1768, 0.6545], ["O", 0.5811, 0.0726, 0.7907], ["N", 0.4903, 0.1355, 0.7398], ["Nb", 0.8047, 0.9973, 0.6586], ["O", 0.4559, 0.5056, 0.8014], ["O", 0.9872, 0.9905, 0.9607], ["Hf", 0.4507, 0.8105, 0.8743], ["O", 0.4754, 0.8254, 0.7358], ["O", 0.7229, 0.6984, 0.7946], ["Hf", 0.1656, 0.154, 0.6605], ["O", 0.5323, 0.9914, 0.958], ["N", 0.014, 0.509, 0.6398], ["O", 0.2343, 0.9145, 0.8455], ["N", 0.2405, 0.8339, 0.7369], ["O", 0.1324, 0.3284, 0.962], ["N", 0.5362, 0.7421, 0.9082], ["Nb", 0.0109, 0.3563, 0.9395], ["N", 0.3132, 0.3434, 0.6929], ["O", 0.4792, 0.5044, 0.6366], ["N", 0.5338, 0.7089, 0.8494]]}, "definitions": "The barrier for holes is the channel's valence edge less the insulator's, and that for electrons is the insulator's conduction edge less the channel's. By our own rule, the glass's valence edge passes over one filled level for every 20 anions, which in oxides usually puts it 0.2 to 0.7 eV under the highest, and with nitrogen can put it further. Its conduction edge passes over up to as many empty levels that are spread over fewer than ten atoms.", "run_times": ["r²SCAN and HSE06 on the channel's crystal (4 atoms): 11 s on 16 vCPUs (Intel Xeon).", "melt, quench and vibrations of the glass with PET-MAD, 6 runs (101 atoms): 1,695 to 5,231 s each on 4 vCPUs (AMD EPYC).", "r²SCAN relaxation of the glass in the DFT code, 6 runs (101 atoms): 303 to 1,516 s each on 16 vCPUs (Intel Xeon).", "levels of the glass in the DFT code, once with HSE06 and twice with dielectric-dependent PBE0, 6 runs (101 atoms): 376 to 918 s each on 16 vCPUs (Intel Xeon).", "melt and quench of the insulator on the channel with PET-MAD, 10 runs (282 atoms): 659 to 2,137 s each on 16 vCPUs (AMD EPYC, Intel Xeon).", "r²SCAN relaxation of the stack in the DFT code, 10 runs (372 atoms): 440 to 1,296 s each on 16 vCPUs (Intel Xeon)."]}